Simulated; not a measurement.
{"formula": "ScPdCu", "space_group": "Cmcm", "property": "optical response and colour of a metal", "method": {"name": "r²SCAN", "program": "dft", "known_error": "In our tests on 21 metals, its reflectance near 633 nm missed the measured one by 4 percentage points in the median, but by 19 to 28 in copper, TiN and AuAl₂, and in an earlier test by 38 in VN."}, "notes": ["The spectrum is that of independent particles, without local fields or spin–orbit coupling. The free electrons' damping isn't calculated, but taken as 0.1 eV. The transitions between bands are smeared by 0.1 eV, and their lifetimes, which would smooth peaks and dips, are left out.", "A reflectance is a flat surface's at normal incidence, and the colour is that of its mirror reflection in daylight. They and ε are means over polarisations. The film is free-standing and has that mean ε, and the sunlight is AM1.5G. The sphere is far smaller than the wavelength, and a value for a range is a mean over photon energy. The dip is the lowest clear local minimum from 390 to 750 nm, and its place is only rough.", "r²SCAN puts the filled d bands of Cu too high, so any transitions from them begin too low, in a true metal by some tenths of an eV.", "The lowest plasmon is taken as the first energy at which ε₁ rises through zero with an ε₂ under 2, or under 5 if that zero is sharp. The strongest peak of energy loss can lie far higher. Over 8 eV ε₁ often grazes zero, so the plasmon can be many eV wide, and another zero could have counted. Its energy hasn't been tested against measurement."], "values": {"unscreened_plasma_energy_of_free_electrons_eV": 4.61, "least_unscreened_plasma_energy_over_polarisations_eV": 4.14, "polarisation_of_plasmon_and_onset": "along a", "lowest_plasmon_eV": 9.61, "interband_onset_eV": null, "reflectance_percent": {"450 nm": 44, "550 nm": 43, "633 nm": 55, "650 nm": 57}, "permittivity_at_633_nm": {"ε1": -5.4, "ε2": 13}, "dip_in_reflectance": {"wavelength_nm": 510, "reflectance_percent": 42}, "interband_ε2": {"0.5 eV": 95, "0.75 eV": 42, "1 eV": 22, "1.25 eV": 17, "1.5 eV": 14, "2 eV": 11, "3 eV": 13, "5 eV": 7.8}, "plasmonic_quality_−ε1/ε2_at_633_nm": 0.43, "colour_CIELAB": {"L*": 73, "a*": 7, "b*": 2, "C*": 8}, "sunlight_absorbed_by_an_opaque_piece_percent": 40, "daylight_through_a_10_nm_film_percent": 38, "width_of_hyperbolic_range_eV": 0.0, "absorption_of_a_small_sphere_in_water_um2_per_um3": {"400 to 700 nm": 19, "700 to 1350 nm": 6.8}, "mean_interband_ε2_from_800_to_2500_nm": 32}, "structure": {"cell": {"a": 4.258, "b": 8.967, "c": 5.118}, "sites": [["Sc", "4c", 0, 0.2924, 0.25], ["Pd", "4c", 0, 0.5975, 0.25], ["Cu", "4a", 0, 0, 0]], "relaxed_in": "r²SCAN", "starting_structure": "a calculated one from the Alexandria database"}, "ground_state": {"method": "r²SCAN", "program": "dft", "energy_above_hull_meV_per_atom": 43, "magnetic_order": "none"}, "notes_on_the_results": {"notes": ["The free electrons' plasma energy is 4.61 eV (5.2 along a, 4.1 along b and 4.4 along c). The plasmon is given for light polarised along a, where the crystal conducts best. That polarisation's ε₁ first rises through zero at 2.42 eV, but with an ε₂ of 8.2 that is too damped to count as a plasmon. The lowest zero that is sharp, or has little loss, is the plasmon at 9.61 eV.", "Up to 8 eV, the mean ε₂ of the transitions between bands has a local peak of 13 at 3.0 eV. For light polarised along a, the ε₂ of the transitions between bands is already over 1 at 0.3 eV, the lowest energy that is looked at, so no onset is given. A clear window, in which it stays under 1 just above the plasmon, is looked for only where the plasmon lies under 5 eV.", "At 633 nm, by axis, ε is −6.7 + 10i along a, −1.4 + 8.9i along b and −8.2 + 19i along c. Depending on the polarisation, it reflects 60% along a, 44% along b and 63% along c, a contrast of 19 points.", "The absorption of a small sphere of it in water has no strong, clear peak between 0.5 and 5 eV, but rises to 67 μm² per μm³ by 5 eV. The sphere's plasmon needs ε₁ near −3.5 and a small ε₂.", "From 2.04 eV to 4.10 eV, ε₁ is negative for one polarisation and positive for another. But to count as hyperbolic it has to be larger in size than ε₂ in both, and no such range is 0.05 eV wide. Within that stretch it comes nearest at 2.19 eV, where ε is −2.9 + 8.2i along a, 2.8 + 7.7i along b and −3.3 + 15i along c."]}, "run_times": {"this_property": ["r²SCAN single point with independent-particle optics (6 atoms, 600 k-points, 300-point k-mesh for the optics, 100 bands, k·p interpolation between the k-points): 83 s on 4 vCPUs (AMD EPYC)."]}}